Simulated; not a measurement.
{"material": "amorphous SiO₂/largely crystalline HfO₂ with an oxide layer of 75% Dy and 25% Sm", "family": "dipole layers between amorphous silica and largely crystalline hafnia", "design": {"dopant": "Dy", "codopant": "Sm", "share": 25}, "added_cations_1e14_per_cm2": {"Dy": 5.44, "Sm": 1.81}, "method": "Learned potentials made this structure. NEP89 quenched the two films, and PET-MAD relaxed them, and then, with every mass set to 25 u, melted the middle of the stack at 5000 K, held it at 3200 K for 4.5 ps, cooled it to 1400 K in 9 ps and then to 100 K, and relaxed it. r²SCAN in our DFT code at 500 eV (PAW, Γ point, dipole correction) then relaxed it for up to 12 steps, towards 0.12 eV/Å. Atoms tagged 0 stayed where the potentials put them, and those tagged 2 moved as one body. The undoped stacks' and crystalline oxides' values were calculated beforehand in our DFT code, with the same PAW files. A threshold shift is the vacuum step of a blank, which is the same stack with a layer of HfO₂, less this stack's. The learned potential is poor for open 4f shells, so it melted Y in place of Dy, and only the DFT relaxation tells the two apart. There Dy is trivalent, with its 4f electrons held in the core, so their levels are left out of the gap. The learned potential is poor for open 4f shells, so it melted Y in place of Sm, and only the DFT relaxation tells the two apart. There Sm is trivalent, with its 4f electrons held in the core, so their levels are left out of the gap.", "check_against_measurements": "This method missed its check: for six elements, differences between mean shifts were 0.32 V off, where 0.25 was allowed and predicting no change gives 0.44. That supports a large change's direction, and not its size. The other quantities are unchecked. Measured with Dy alone, in other stacks: about −0.25 V from a 1 nm cap, of which an unknown share reached the interface (Van Elshocht et al., Journal of Vacuum Science and Technology B 27, 209, 2009). No measured shift was compared for Sm.", "limits": "There is no silicon channel, gate metal or fixed charge, and the layer was put at the interface by hand. The potentials have no explicit long-range electrostatics. PET-MAD's energies favour large dipoles more than r²SCAN's do, so it probably exaggerates differences between layers. The slab's free faces can set its gap. The melt's height is fixed by an assumed volume for each oxide, which the added thickness mostly repeats.", "note": "This is one small glass. Its step scatters from glass to glass by 0.6 to 1.2 V, depending on the layer, so only the mean of many is a prediction. A state's shares are as our DFT code divides it among the atoms, and another division would give other shares.", "caution": "Some of these results are doubtful; see the notes after them.", "zero_of_the_shifts": "The blank only adds HfO₂ to HfO₂, which should shift nothing, yet its vacuum step lies 0.26 ± 0.05 V from that of the stack with no layer, for an unknown cause. So the zero of these shifts is unsure by about that much, and those from the blank were mostly more negative than the measured ones.", "threshold_shift_of_all_cells_V": {"mean": -0.396, "standard_error": 0.062, "cells": 128, "mean_from_the_stack_with_no_layer": -0.131}, "r2SCAN": {"vacuum_step_hafnia_less_silica_eV": -0.547, "slab_gap_eV": 4.487, "highest_filled_state_shares": {"Si": 0.0, "O": 0.94, "Hf": 0.05, "Dy": 0.0, "Sm": 0.0}, "lowest_empty_state_shares": {"Si": 0.01, "O": 0.42, "Hf": 0.55, "Dy": 0.01, "Sm": 0.0}, "threshold_shift_V": -0.414, "largest_force_left_eV_per_angstrom": 0.107, "dopants": {"Dy": {"effective_coordination_number": 5.67, "oxygen_bond_angstrom": 2.281, "share_of_its_oxygens_on_Si": 0.48, "share_of_its_oxygens_on_Hf": 0.7}, "Sm": {"effective_coordination_number": 5.51, "oxygen_bond_angstrom": 2.341, "share_of_its_oxygens_on_Si": 0.17, "share_of_its_oxygens_on_Hf": 0.75}}, "Si_O_Si_bridges": 40, "oxygens_on_one_Si": 16, "O_O_bonds": 0}, "structure_from_the_learned_potentials": {"cell_angstrom": [10.5, 10.5, 29.0], "elements": "Si O Si O O Si Si O Si O O O O Si O Si O O O O Si O Si O O Si Si Si O O O O Si O O Si O O O Si O O O Si O Si O O O O O O O Si Si O O O O O O O Si Si Si O Si O O Si O O Hf Hf Hf Hf Hf O O O Hf Hf O Hf Hf O O O O O O Hf O O O O O O Hf Hf O Hf O O O O O O Hf O O O Hf O Hf O Hf Hf O O O O O Hf O Hf O O O O O Hf Hf O Hf Hf O O O O O O O O O Dy O O Sm Sm Dy Dy O Dy O O O O O O Dy O O Dy", "tags": "11110010100100000000010111100001010100101010001010110011000111111111001122212222211122112112121211111212111212122212112122121212122112212111212211111111111111111111", "positions_angstrom": [[7.905, 5.196, 8.814], [5.59, 6.042, 11.404], [10.311, 1.528, 11.791], [2.842, 10.426, 12.546], [0.617, 8.298, 5.776], [5.634, 7.336, 8.456], [3.612, 8.115, 15.809], [6.863, 6.361, 8.906], [7.413, 1.014, 11.839], [8.092, 10.269, 7.852], [0.619, 5.64, 5.912], [5.21, 8.065, 9.817], [3.835, 1.949, 5.286], [0.667, 4.243, 6.742], [4.625, 6.351, 7.63], [8.202, 0.136, 6.258], [4.425, 3.103, 7.527], [7.179, 9.641, 5.446], [0.771, 4.534, 8.34], [8.822, 2.155, 8.486], [4.677, 1.736, 8.366], [7.951, 4.736, 10.404], [8.435, 2.931, 7.119], [2.296, 9.588, 10.057], [5.666, 3.649, 10.744], [5.41, 7.629, 11.369], [4.675, 2.477, 11.251], [1.352, 7.004, 6.372], [7.817, 1.752, 6.135], [5.42, 7.312, 5.284], [9.778, 3.491, 6.42], [0.571, 2.902, 12.243], [3.579, 0.453, 5.928], [7.461, 0.046, 13.097], [2.006, 3.444, 6.309], [2.682, 9.161, 11.586], [9.753, 10.49, 5.777], [1.272, 7.04, 8.005], [3.998, 8.253, 11.949], [5.799, 8.831, 5.85], [5.805, 1.433, 11.898], [2.869, 7.014, 5.823], [2.327, 7.171, 16.166], [7.788, 0.97, 8.901], [6.238, 1.427, 8.69], [0.658, 9.84, 6.274], [9.286, 5.984, 8.49], [2.009, 0.063, 5.719], [1.42, 8.216, 12.095], [0.725, 9.852, 7.883], [7.771, 0.337, 10.386], [10.472, 0.273, 12.841], [3.978, 0.544, 7.507], [3.627, 3.347, 6.131], [0.224, 7.644, 11.14], [0.272, 0.861, 10.297], [5.976, 8.555, 7.443], [4.214, 4.76, 5.532], [7.401, 4.099, 7.642], [9.468, 7.207, 12.004], [10.328, 8.765, 10.048], [4.022, 1.865, 9.876], [6.597, 4.765, 11.422], [0.367, 5.993, 8.848], [10.075, 9.79, 16.238], [6.5, 8.275, 12.346], [0.782, 9.992, 9.519], [7.244, 4.606, 12.874], [4.566, 9.791, 5.368], [4.319, 6.324, 6.028], [3.63, 3.017, 12.359], [0.676, 6.234, 10.416], [6.823, 4.133, 22.184], [9.41, 2.38, 23.283], [4.16, 9.382, 23.275], [2.118, 3.463, 13.674], [9.412, 9.38, 23.28], [8.263, 0.633, 23.708], [5.414, 5.881, 21.699], [2.692, 5.882, 21.895], [1.576, 4.133, 22.186], [5.245, 6.062, 19.535], [3.195, 9.384, 14.865], [0.005, 2.269, 19.463], [9.409, 5.879, 23.282], [5.454, 4.136, 23.659], [1.574, 9.199, 18.332], [1.01, 4.151, 20.034], [0.203, 7.635, 23.649], [4.228, 0.427, 19.23], [4.028, 2.65, 17.836], [1.576, 7.633, 22.179], [4.108, 7.787, 19.726], [8.262, 4.133, 23.71], [1.398, 0.676, 20.05], [0.203, 4.128, 23.656], [8.507, 5.641, 19.309], [1.397, 7.384, 20.077], [2.561, 7.442, 18.36], [7.061, 0.031, 16.503], [3.254, 3.916, 15.343], [6.825, 7.628, 22.18], [10.37, 8.83, 14.881], [2.689, 2.385, 21.899], [6.586, 0.576, 20.114], [3.587, 5.57, 18.55], [6.312, 6.331, 17.863], [0.165, 2.375, 21.7], [5.49, 2.068, 19.291], [7.944, 5.879, 21.889], [6.65, 7.626, 20.069], [5.41, 2.391, 21.699], [6.826, 0.633, 22.181], [2.689, 9.383, 21.887], [0.046, 9.49, 19.576], [5.452, 0.634, 23.647], [1.518, 10.402, 14.166], [5.426, 9.368, 19.571], [8.263, 7.626, 23.708], [8.729, 6.523, 14.31], [7.939, 2.384, 21.894], [3.013, 7.636, 23.706], [9.152, 3.278, 18.375], [4.16, 2.384, 23.285], [0.895, 5.961, 17.829], [1.574, 0.632, 22.181], [8.599, 6.193, 16.876], [3.013, 0.631, 23.706], [1.927, 1.747, 14.494], [0.162, 9.384, 21.695], [5.454, 7.633, 23.652], [8.032, 7.538, 18.401], [7.658, 4.405, 17.935], [3.012, 4.136, 23.716], [4.161, 5.883, 23.285], [10.477, 5.886, 19.655], [5.412, 9.378, 21.692], [6.801, 9.246, 18.032], [6.572, 1.846, 17.607], [6.21, 4.074, 19.55], [0.169, 5.878, 21.702], [5.588, 0.72, 15.317], [0.203, 0.628, 23.654], [7.936, 9.38, 21.898], [9.614, 8.757, 17.41], [5.139, 2.798, 15.926], [7.096, 8.854, 15.202], [1.243, 2.386, 17.912], [6.807, 6.397, 15.402], [2.373, 4.144, 17.424], [2.484, 0.622, 17.937], [9.401, 5.047, 12.786], [3.996, 8.673, 17.303], [5.317, 9.587, 13.81], [0.66, 4.925, 14.214], [6.687, 4.279, 16.105], [0.998, 0.051, 16.224], [9.406, 7.836, 19.807], [9.469, 0.55, 19.175], [8.908, 0.367, 15.956], [8.574, 8.705, 13.451], [4.84, 7.463, 14.982], [8.708, 2.048, 11.884], [0.034, 6.591, 15.726]]}, "structure_after_r2SCAN": {"cell_angstrom": [10.5, 10.5, 29.0], "elements": "Si O Si O O Si Si O Si O O O O Si O Si O O O O Si O Si O O Si Si Si O O O O Si O O Si O O O Si O O O Si O Si O O O O O O O Si Si O O O O O O O Si Si Si O Si O O Si O O Hf Hf Hf Hf Hf O O O Hf Hf O Hf Hf O O O O O O Hf O O O O O O Hf Hf O Hf O O O O O O Hf O O O Hf O Hf O Hf Hf O O O O O Hf O Hf O O O O O Hf Hf O Hf Hf O O O O O O O O O Dy O O Sm Sm Dy Dy O Dy O O O O O O Dy O O Dy", "tags": "11110010100100000000010111100001010100101010001010110011000111111111001122212222211122112112121211111212111212122212112122121212122112212111212211111111111111111111", "positions_angstrom": [[7.887, 5.177, 8.839], [5.338, 5.825, 11.185], [10.159, 1.32, 11.778], [2.833, 10.269, 12.575], [0.617, 8.298, 5.776], [5.634, 7.336, 8.456], [3.419, 7.68, 15.71], [6.863, 6.361, 8.906], [7.285, 0.802, 11.835], [8.092, 10.269, 7.852], [0.619, 5.64, 5.912], [5.182, 8.044, 9.808], [3.835, 1.949, 5.286], [0.667, 4.243, 6.742], [4.625, 6.351, 7.63], [8.202, 0.136, 6.258], [4.425, 3.103, 7.527], [7.179, 9.641, 5.446], [0.771, 4.534, 8.34], [8.822, 2.155, 8.486], [4.677, 1.736, 8.366], [7.84, 4.654, 10.41], [8.435, 2.931, 7.119], [2.232, 9.51, 10.061], [5.625, 3.43, 10.738], [5.289, 7.422, 11.3], [4.591, 2.291, 11.241], [1.352, 7.004, 6.372], [7.817, 1.752, 6.135], [5.42, 7.312, 5.284], [9.778, 3.491, 6.42], [0.436, 2.69, 12.166], [3.579, 0.453, 5.928], [7.296, -0.272, 12.995], [2.006, 3.444, 6.309], [2.632, 9.054, 11.57], [9.753, 10.49, 5.777], [1.272, 7.04, 8.005], [3.9, 8.064, 11.892], [5.799, 8.831, 5.85], [5.692, 1.238, 11.885], [2.869, 7.014, 5.823], [2.175, 6.683, 16.044], [7.788, 0.97, 8.901], [6.238, 1.427, 8.69], [0.658, 9.84, 6.274], [9.291, 5.951, 8.598], [2.009, 0.063, 5.719], [1.347, 8.158, 12.122], [0.725, 9.852, 7.883], [7.719, 0.257, 10.345], [10.331, 0.026, 12.758], [3.978, 0.544, 7.507], [3.627, 3.347, 6.131], [0.199, 7.525, 11.144], [0.126, 0.731, 10.26], [5.976, 8.555, 7.443], [4.214, 4.76, 5.532], [7.401, 4.099, 7.642], [9.437, 6.984, 11.926], [10.301, 8.622, 10.018], [3.954, 1.76, 9.834], [6.442, 4.64, 11.368], [0.393, 5.985, 8.867], [9.942, 9.296, 16.093], [6.407, 7.869, 12.337], [0.716, 9.89, 9.515], [7.033, 4.577, 12.854], [4.566, 9.791, 5.368], [4.319, 6.324, 6.028], [3.522, 2.814, 12.316], [0.795, 6.181, 10.413], [6.617, 3.464, 22.011], [9.204, 1.711, 23.109], [3.954, 8.713, 23.102], [1.975, 3.155, 13.621], [9.206, 8.71, 23.107], [8.057, -0.036, 23.535], [5.208, 5.212, 21.526], [2.486, 5.213, 21.722], [1.37, 3.464, 22.013], [5.056, 5.408, 19.374], [3.006, 8.977, 14.803], [-0.195, 1.61, 19.303], [9.203, 5.209, 23.109], [5.248, 3.466, 23.486], [1.332, 8.549, 18.151], [0.825, 3.506, 19.841], [-0.003, 6.966, 23.475], [4.047, -0.189, 19.181], [3.851, 2.009, 17.742], [1.37, 6.964, 22.006], [3.921, 7.145, 19.577], [8.056, 3.464, 23.537], [1.195, -0.002, 19.895], [-0.003, 3.459, 23.483], [8.292, 5.006, 19.119], [1.188, 6.743, 19.922], [2.379, 6.835, 18.236], [6.954, -0.478, 16.458], [3.168, 3.475, 15.24], [6.619, 6.959, 22.007], [10.293, 8.449, 14.685], [2.483, 1.716, 21.726], [6.414, -0.077, 19.939], [3.385, 4.954, 18.41], [6.103, 5.654, 17.691], [-0.041, 1.706, 21.527], [5.3, 1.446, 19.208], [7.738, 5.21, 21.715], [6.455, 6.977, 19.886], [5.204, 1.722, 21.526], [6.62, -0.036, 22.008], [2.483, 8.714, 21.714], [-0.154, 8.844, 19.422], [5.246, -0.035, 23.474], [1.36, 10.063, 14.087], [5.232, 8.724, 19.395], [8.057, 6.956, 23.535], [8.669, 6.195, 14.185], [7.733, 1.715, 21.721], [2.807, 6.967, 23.532], [9.02, 2.69, 18.215], [3.954, 1.715, 23.112], [0.687, 5.414, 17.68], [1.368, -0.037, 22.008], [8.402, 5.557, 16.685], [2.807, -0.038, 23.533], [1.654, 1.444, 14.438], [-0.044, 8.715, 21.522], [5.248, 6.964, 23.478], [7.813, 6.881, 18.19], [7.46, 3.736, 17.763], [2.806, 3.467, 23.543], [3.955, 5.214, 23.111], [10.253, 5.238, 19.487], [5.206, 8.709, 21.519], [6.626, 8.628, 17.867], [6.45, 1.358, 17.536], [6.036, 3.448, 19.454], [-0.037, 5.209, 21.528], [5.446, 0.19, 15.321], [-0.003, -0.041, 23.481], [7.73, 8.711, 21.725], [9.425, 8.131, 17.113], [4.944, 2.235, 15.849], [6.952, 8.429, 15.082], [1.064, 1.674, 17.809], [6.625, 5.773, 15.087], [2.09, 3.53, 17.284], [2.343, -0.049, 17.852], [9.315, 4.8, 12.676], [3.793, 8.208, 17.226], [5.173, 9.144, 13.808], [0.534, 4.605, 14.137], [6.547, 3.638, 15.907], [0.849, -0.418, 16.13], [9.209, 7.189, 19.567], [9.274, -0.105, 18.959], [8.772, -0.124, 15.82], [8.424, 8.401, 13.397], [4.659, 7.074, 14.865], [8.563, 1.867, 11.966], [-0.14, 6.212, 15.657]]}, "notes_on_the_results": {"known_limit": "Where our DFT code holds a lanthanide's 4f shell in the core, it uses pslibrary's PAW files with an added f projector. That projector was set by agreement with VASP, so a repeat in VASP isn't wholly independent. "}, "run_times": ["melt and quench of 2 cells with the learned potential PET-MAD, 64 runs (164 atoms): 2,102 to 5,793 s each on 4 vCPUs (AMD EPYC, Intel Xeon).", "r²SCAN relaxation in our DFT code, 128 runs (164 atoms): 162 to 1,256 s each on 16 vCPUs (AMD EPYC, Intel Xeon).", "HSE06 single point in our DFT code, 4 runs (164 atoms): 432 to 1,277 s each on 16 vCPUs (AMD EPYC, Intel Xeon)."]}